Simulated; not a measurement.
{"formula": "BiCuOTe", "space_group": "P4/nmm", "property": "surface energy and work function", "of": {"face": "(1 0 2)", "termination": "CuO, with Te at 0.44 Å beneath it as cut"}, "method": {"name": "r²SCAN on a slab", "program": "dft", "known_error": "In our r²SCAN tests, work functions were 0.2 eV too low on average and up to 0.7 (37 faces of 16 crystals), and five elements' mean surface energies within 21% of measurement; compounds' are untested."}, "notes": ["The surface stress is rough: in our test on one face of a metal, it went from 0.8 to 1.9 N/m with the mesh and the thickness.", "The cut breaks 4.0 Bi–O (2.35 Å), 4.0 Cu–Cu (2.85 Å) and 4.0 Cu–Te (2.65 Å) bonds per nm², besides 7.9 Bi–Te (3.42 Å) contacts, for the two new faces together.", "The slab is bare and stoichiometric. A learned potential (PET-OMat) chose its cut and starting positions, from which r²SCAN relaxed it. A reconstruction may have been missed, and no other thickness was tried.", "The values leave out spin–orbit coupling.", "The remaining notes are on the crystal's structure and ground state.", "r²SCAN puts Cu's and Ag's filled d levels too high, so such a compound's gap is typically 0.6 to 1.1 eV too narrow, and can close."], "caution": "Some of these results are doubtful; see the notes after them.", "structure": {"origin_choice": 2, "cell": {"a": 4.026, "c": 9.644}, "sites": [["Bi", "2c", 0.25, 0.25, 0.3741], ["Cu", "2a", 0.75, 0.25, 0], ["O", "2b", 0.75, 0.25, 0.5], ["Te", "2c", 0.25, 0.25, 0.8219]], "relaxed_in": "r²SCAN", "starting_structure": "a calculated one from the Materials Project", "slab": {"atoms": 32, "thickness_A": 12.4, "surface_cell": {"a": 4.03, "b": 12.56, "gamma": 90.0}}}, "values": {"surface_energy_J_per_m2": 0.33, "work_function_eV": 4.02, "tensile_surface_stress_averaged_over_directions_N_per_m": 0.0, "outer_atoms_move_out_from_slab_middle_A": {"O": -0.28, "Cu": -0.94}}, "ground_state": {"method": "r²SCAN", "program": "dft", "energy_above_hull_meV_per_atom": 24, "magnetic_order": "none"}, "notes_on_the_results": {"notes": ["Relaxing forms new Cu–Cu bonds of 2.86 Å in place of severed ones.", "The atoms of so soft a crystal can stay where the learned potential left them, with forces under the limit, so the outer atoms' moves are unsure."]}, "run_times": {"this_property": ["The learned potential PET-OMat, first guess at the structure, which DFT may not use (8 atoms): 15 s on 4 vCPUs (AMD EPYC).", "The learned potential PET-OMat, screening and relaxations of candidate slabs, 3 runs (at most 112 atoms): from 40 s (1 face) to 5.5 min (12 faces) on 16 vCPUs (AMD EPYC), summing to 7.1 min.", "r²SCAN relaxation in a fixed cell (32 atoms, 27 k-points, cell with vacuum, 6 steps): 1.7 min on 4 vCPUs (Intel Xeon 6975P-C).", "r²SCAN relaxation in a fixed cell, 3 runs (24 atoms, 36 k-points, cell with vacuum, 6 steps): 38 to 44 s each on 16 vCPUs (AMD EPYC), summing to 2.0 min.", "r²SCAN single point, 4 runs: from 42 s (8 atoms, 1,512 k-points) to 2.9 min (32 atoms, 70 k-points, cell with vacuum) on 4 vCPUs (Intel Xeon), summing to 6.4 min.", "r²SCAN single point, 3 runs (24 atoms, 84 k-points, cell with vacuum): 33 to 40 s each on 16 vCPUs (AMD EPYC), summing to 1.8 min.", "r²SCAN single point with band energies (24 atoms, 84 k-points, bands at 21 k-points, cell with vacuum): 47 s on 16 vCPUs (AMD EPYC).", "Together these used 3.7 vCPU-hours.", "These runs were for 4 cuts of its faces together."]}}